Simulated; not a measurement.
{"formula": "TaGe2", "space_group": "P6_222", "property": "shifts of the vibrations at Γ with pressure", "method": {"name": "harmonic modes at Γ, from force constants by perturbation theory in r²SCAN, in cells with 2% less and more volume, with the shape and atoms relaxed", "program": "The DFT code, with our own scripts for the modes and their slopes", "known_error": "In our only test on a metal, Sb, the slope was nearly twice the measured one, while in 14 insulators without moments, half of 62 measured slopes, all under 10 cm⁻¹ per GPa, were met within 0.4."}, "notes": ["A Grüneisen parameter is −d ln ν/d ln V, and a slope is that times the frequency over the bulk modulus, both at zero pressure and 0 K.", "In our tests, two codes' Grüneisen parameters differed by up to 0.15 for lines above 170 cm⁻¹, and mostly by up to 0.4 for those from 90 to 150, and none under 90 was compared. For a line near 90 cm⁻¹ that pressure softens fast, they were −5.9 and −4.4.", "The k-points can move a metal's low modes far: in our tests a denser mesh raised one by half in one metal, and made a large imaginary one real in another.", "The values leave out spin–orbit coupling."], "caution": "Some of these results are doubtful; see the notes after them.", "values": {"highest_mode_slope_cm-1_per_GPa": 2.4, "highest_mode_gruneisen_parameter": 1.54, "least_gruneisen_parameter_of_modes_from_50_cm-1": 1.2, "modes": [{"frequency_cm-1": 85, "symmetry": "B2", "allowed_in": "neither Raman nor infrared", "gruneisen_parameter": 1.2, "slope_cm-1_per_GPa": 0.6, "kinetic_energy_and_motion": "Ta 66%, Ge 34%"}, {"frequency_cm-1": 119, "symmetry": "E2", "allowed_in": "Raman", "gruneisen_parameter": 2.0, "slope_cm-1_per_GPa": 1.5, "kinetic_energy_and_motion": "Ta 65%, Ge 35%"}, {"frequency_cm-1": 120, "symmetry": "E1", "allowed_in": "Raman and infrared", "gruneisen_parameter": 1.4, "slope_cm-1_per_GPa": 1.1, "kinetic_energy_and_motion": "Ta 60%, Ge 40%"}, {"frequency_cm-1": 132, "symmetry": "B1", "allowed_in": "neither Raman nor infrared", "gruneisen_parameter": 1.8, "slope_cm-1_per_GPa": 1.5, "kinetic_energy_and_motion": "Ta 84%, Ge 16%"}, {"frequency_cm-1": 135, "symmetry": "E1", "allowed_in": "Raman and infrared", "gruneisen_parameter": 1.9, "slope_cm-1_per_GPa": 1.6, "kinetic_energy_and_motion": "Ge 69%, Ta 31%"}, {"frequency_cm-1": 141, "symmetry": "A2", "allowed_in": "infrared", "gruneisen_parameter": 1.8, "slope_cm-1_per_GPa": 1.6, "kinetic_energy_and_motion": "Ge 82%, Ta 18%; stretches Ge–Ge and Ta–Ge"}, {"frequency_cm-1": 163, "symmetry": "B1", "allowed_in": "neither Raman nor infrared", "gruneisen_parameter": 2.0, "slope_cm-1_per_GPa": 2.0, "kinetic_energy_and_motion": "Ge 99%; stretches Ta–Ge"}, {"frequency_cm-1": 165, "symmetry": "E1", "allowed_in": "Raman and infrared", "gruneisen_parameter": 2.1, "slope_cm-1_per_GPa": 2.1, "kinetic_energy_and_motion": "Ge 63%, Ta 37%; stretches Ta–Ge"}, {"frequency_cm-1": 165, "symmetry": "B2", "allowed_in": "neither Raman nor infrared", "gruneisen_parameter": 2.0, "slope_cm-1_per_GPa": 2.0, "kinetic_energy_and_motion": "Ge 66%, Ta 34%; stretches Ta–Ge"}, {"frequency_cm-1": 179, "symmetry": "E2", "allowed_in": "Raman", "gruneisen_parameter": 2.18, "slope_cm-1_per_GPa": 2.4, "kinetic_energy_and_motion": "Ge 73%, Ta 27%"}, {"frequency_cm-1": 213, "symmetry": "A1", "allowed_in": "Raman", "gruneisen_parameter": 1.8, "slope_cm-1_per_GPa": 2.4, "kinetic_energy_and_motion": "Ge 100%; stretches Ge–Ge and Ta–Ge"}, {"frequency_cm-1": 218, "symmetry": "E2", "allowed_in": "Raman", "gruneisen_parameter": 1.56, "slope_cm-1_per_GPa": 2.1, "kinetic_energy_and_motion": "Ge 97%; stretches Ge–Ge"}, {"frequency_cm-1": 220, "symmetry": "E1", "allowed_in": "Raman and infrared", "gruneisen_parameter": 1.69, "slope_cm-1_per_GPa": 2.3, "kinetic_energy_and_motion": "Ge 84%, Ta 16%; stretches Ta–Ge"}, {"frequency_cm-1": 234, "symmetry": "B1", "allowed_in": "neither Raman nor infrared", "gruneisen_parameter": 1.72, "slope_cm-1_per_GPa": 2.5, "kinetic_energy_and_motion": "Ge 85%; stretches Ge–Ge and Ta–Ge"}, {"frequency_cm-1": 243, "symmetry": "A2", "allowed_in": "infrared", "gruneisen_parameter": 1.64, "slope_cm-1_per_GPa": 2.5, "kinetic_energy_and_motion": "Ge 74%, Ta 26%; stretches Ta–Ge"}, {"frequency_cm-1": 249, "symmetry": "E2", "allowed_in": "Raman", "gruneisen_parameter": 1.54, "slope_cm-1_per_GPa": 2.4, "kinetic_energy_and_motion": "Ge 94%; stretches Ta–Ge"}], "bulk_modulus_GPa": 162, "percent_change_of_axes_for_1_percent_of_volume": {"a": 0.38, "c": 0.24}}, "structure": {"cell": {"a": 4.97, "c": 6.744}, "sites": [["Ta", "3c", 0.5, 0, 0], ["Ge", "6i", 0.1636, 0.3272, 0]], "relaxed_in": "r²SCAN", "starting_structure": "a measured one from the Crystallography Open Database"}, "ground_state": {"method": "r²SCAN", "program": "dft", "energy_above_hull_meV_per_atom": 26, "magnetic_order": "none"}, "notes_on_the_results": {"notes": ["If it's really a metal, free electrons largely hide the infrared lines.", "A separate calculation of its harmonic spectrum, by frozen waves, found no imaginary mode at its own wavevectors."]}, "run_times": {"this_property": ["r²SCAN relaxation in a fixed cell, 5 runs (9 atoms, 800 k-points): from 11 s (2 steps) to 15 s (3 steps) on 16 vCPUs (AMD EPYC), summing to 67 s.", "r²SCAN DFPT Γ-point phonons with their ground state, 3 runs (9 atoms, 800 k-points): 5.8 to 7.8 min each on 16 vCPUs (AMD EPYC), summing to 21 min.", "Together these used 5.9 vCPU-hours."]}}